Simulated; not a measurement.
{"formula": "Ba10Cu5O17", "space_group": "P-1", "property": "band gap", "method": {"name": "HSE06, without phonons or spin–orbit coupling", "program": "dft", "known_error": "In our tests on nine magnetic oxides of copper, HSE06's gap was always wider than the measured one, by 1.4 eV on average."}, "notes": ["Whether the gap is direct is judged in the zone of the magnetic cell, which is twice as large as the crystal's primitive cell and folds its bands.", "HSE06 can hold up moments and open a false gap in a compound of more than divalent copper that is really a metal.", "The remaining notes are on the crystal's structure and ground state.", "Without a U, r²SCAN can turn an insulating oxide or halide with moments into a metal.", "r²SCAN can give a metal moments that are too large, or that the real one lacks, and can choose the wrong order."], "caution": "Some of these results are doubtful; see the notes after them.", "values": {"band_gap_eV": 1.08, "gap_type": "indirect", "least_direct_gap_eV": 1.12, "sizes_of_the_largest_moments_within_atomic_spheres_μB": {"Cu": 0.74, "O": 0.33}}, "structure": {"cell": {"a": 5.707, "b": 8.989, "c": 10.693, "alpha": 93.84, "beta": 91.67, "gamma": 107.13}, "sites": [["Ba", "2i", 0.0351, 0.0304, 0.684], ["Ba", "2i", 0.1995, 0.3733, 0.9109], ["Ba", "2i", 0.2185, 0.4288, 0.283], ["Ba", "2i", 0.3956, 0.7729, 0.5127], ["Ba", "2i", 0.4111, 0.8253, 0.882], ["Cu", "1a", 0, 0, 0], ["Cu", "2i", 0.2074, 0.3988, 0.6008], ["Cu", "2i", 0.3831, 0.7929, 0.206], ["O", "1h", 0.5, 0.5, 0.5], ["O", "2i", 0.0774, 0.6917, 0.3072], ["O", "2i", 0.0884, 0.1759, 0.1161], ["O", "2i", 0.0988, 0.2291, 0.4747], ["O", "2i", 0.2786, 0.0854, 0.914], ["O", "2i", 0.28, 0.5842, 0.711], ["O", "2i", 0.2849, 0.632, 0.0748], ["O", "2i", 0.4107, 0.2968, 0.7036], ["O", "2i", 0.4524, 0.9812, 0.3089]], "relaxed_in": "r²SCAN", "starting_structure": "a calculated one from the Materials Project"}, "ground_state": {"method": "r²SCAN", "program": "dft", "energy_above_hull_meV_per_atom": 40, "band_gap_eV": 0.0, "magnetic_order": "antiferromagnetic"}, "notes_on_the_results": {"notes": ["HSE06's run for the gap ends with other moments than the ground state's: the net moment per formula unit goes from 0.00 to 1.00 μB.", "The structure was relaxed as a metal's, since r²SCAN leaves it no gap."]}, "run_times": {"this_property": ["HSE06 single point with band energies, 2 runs (64 atoms, 6 k-points, spin-polarised): 4.1 min (bands at 3 k-points) and 5.2 min (bands at 7 k-points) on 32 vCPUs (AMD EPYC)."]}}